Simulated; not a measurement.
{"formula": "Mg6NiO8", "space_group": "Fm-3m", "property": "large polarons", "method": {"name": "r²SCAN+U (U = 2.4 eV on Ni), by Fröhlich's model and Feynman's solution of it, from the band masses, the Born charges and the vibrations at Γ", "program": "dft", "known_error": "In our tests on six simple semiconductors and halides, the electrons' coupling lay within 20% of the value that follows from measurements in five (listed by Devreese, arXiv:cond-mat/0004497) and was half of it in CuCl (whose measured phonon we took from memory), and holes, edges of d or f bands and compounds of Pb, Bi or Po weren't tested."}, "notes": ["Masses are in electron masses, at the polar phonons' energy from each band edge, and α is the Fröhlich coupling. The model leaves out short-range forces, which can trap a carrier whatever its α.", "The remaining notes are on the crystal's structure and ground state.", "In a compound of low-spin Fe, Co or Ni without moments, the gap in r²SCAN+U can be too wide as well as too narrow."], "caution": "Some of these results are doubtful; see the notes after them.", "structure": {"cell": {"a": 8.328}, "sites": [["Mg", "24d", 0, 0.25, 0.25], ["Ni", "4a", 0, 0, 0], ["O", "8c", 0.25, 0.25, 0.25], ["O", "24e", 0.2275, 0, 0]], "relaxed_in": "r²SCAN+U (U = 2.4 eV on Ni)", "starting_structure": "a calculated one from the Alexandria database"}, "values": {"electron_frohlich_coupling": 2.1, "electron_polaron_binding_meV": 170, "electron_polaron_mass_m_e": 1.6, "hole_frohlich_coupling": 4.05, "hole_polaron_binding_meV": 337, "hole_polaron_mass_m_e": 13, "mean_longitudinal_polar_phonon_meV": 78}, "ground_state": {"method": "r²SCAN+U", "program": "dft", "energy_above_hull_meV_per_atom": 0, "magnetic_order": "none"}, "notes_on_the_results": {"notes": ["ε∞ is 3.66 and ε₀ is 8.43, and 1/ε∞ − 1/ε₀, as a mean over directions, is 0.154. The longitudinal polar modes that screen most lie between 68 and 85 meV.", "Electrons, at X: the conductivity mass is 1.1, and α uses ⟨√m⟩² = 1.1. Summed over the polar modes, α is 2.10, and with a mean phonon of 78 meV the length √(ħ/2mω) is 6.8 Å. The polaron is bound by 170 meV, and its mass is 1.6.", "Holes, at Γ: the conductivity mass is 4.9, and α uses ⟨√m⟩² = 3.9, over 3 bands. Summed over the polar modes, α is 4.05, and with a mean phonon of 78 meV the length √(ħ/2mω) is 3.5 Å. The polaron is bound by 337 meV, and its mass is 13. The bands' mixing, which is left out, would make the polaron heavier. By direction and band, the masses run from about 0.48 to 13 or more, so one mass stands for them only roughly. So heavy a carrier, with so short a length, may really be a small polaron, which this model doesn't describe."]}, "run_times": {"this_property": ["r²SCAN+U DFPT Γ-point phonons, permittivity and Born charges with their ground state (15 atoms, 5×5×5 k-mesh, 6×6×6 k-mesh for the field's response in a reduced basis): 2.9 min on 16 vCPUs (AMD EPYC).", "r²SCAN+U single point with band energies, 2 runs (15 atoms, 7×7×7 k-mesh): 16 s (bands at 49 k-points) and 17 s (bands at 56 k-points) on 4 vCPUs (Intel Xeon).", "Together these used 48 vCPU-minutes."]}}